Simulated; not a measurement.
{"reaction": "[In(C₁₀H₁₂N₂O₈)(H₂O)₂]⁻ ⇌ [In(C₁₀H₁₂N₂O₈)(OH)]²⁻ + H₂O + H⁺", "what": "Loss of a proton from In(III) with 1 × ethylenediaminetetraacetate, at a net charge of −1", "ligand": {"name": "ethylenediaminetetraacetate", "as_a_neutral_molecule": "C₁₀H₁₆N₂O₈", "SMILES_without_its_movable_protons,_and_with_its_donors_numbered": "[O-:3]C(=[O:7])C[N:1](CC([O-:4])=[O:8])CC[N:2](CC([O-:5])=[O:9])CC([O-:6])=[O:10]"}, "about": "An equilibrium in water at 25 °C and infinite dilution, of the sort that decides what wet etches, cleans and polishes dissolve and keep in solution. A complex here has one central atom, and is given in its lowest form found, with whatever number of bound waters that has. Ions and ligands are crossed to fill series, so many of these species would really precipitate, polymerise or react further, or form too slowly to be seen, and none of that is considered.", "series": ["Loss of a proton from M(III) with 1 × ethylenediaminetetraacetate, at a net charge of −1", "Loss of a proton from In(III) with 1 × L, at a net charge of −1", "Loss of a proton from In(III) with n × ethylenediaminetetraacetate, at a net charge of +3 − 4n", "Loss of a proton from In(III) with 1 × ethylenediaminetetraacetate, at a net charge of q"], "method": {"solvent": "There are two models of the water, both inside a continuum. The fuller one gives each solute 12 explicit outer waters, beyond any that are bound to its centre. The other has no outer waters. The continuum has no hydrogen bonds, and hydrates small or highly charged ions too weakly, so without outer waters a reaction that neutralises charge is often too favourable by many powers of ten.", "structures": "The learned potential OrbMol-v2, with a cheap continuum and corrections from DFT, searched the number of bound waters, the donors, the protons' places, the shape and the conformation. The lowest forms were then relaxed in B3LYP-D4 by PySCF, in C-PCM water with SMD's radii, with def2-SVP on H to F, def2-TZVP on heavier atoms (less the main groups' f functions), and diffuse functions on N, chalcogens and halogens. They were ranked by their free energy in ωB97M-V, the main method, less 8 kJ/mol for each bound water, which is our estimate of its gain from outer waters. The lowest was given outer waters, as were any close second and any likely form with one or two more bound waters, which may last only among outer ones. The lowest of those was then taken, by that method and the potential's vibrations, or by DFT's own where those were in doubt. It's used in every method. The model with no outer waters uses the form from which that cluster was begun, which needn't be its own lowest. Except under its clusters, a species is described below as it is with no outer waters.", "outer_waters": "The learned potential searched about 250 arrangements of the outer waters on that form, and B3LYP-D4 relaxed the whole of the likeliest cluster in which the solute keeps its protons and ligands. Its vibrations are from one-sided differences of DFT's forces, less the potential's estimate of their anharmonic error. A solute X has the chemical potential of X(H₂O)₁₂, less that of (H₂O)₁₂ at a twelfth of the liquid's concentration. One minimum so stands for the liquid's many arrangements. Bound waters may come off as it relaxes, which leaves more than 12 outer ones, and those further ones are subtracted at water's own chemical potential. The solute's conformation isn't searched again among the waters, so it may keep an inner hydrogen bond that they would really open. A free ligand, or an ion with only water's ligands, usually has the mean of two or three independent searches. Any CCSD(T) value with outer waters is ωB97M-V's, plus what CCSD(T) changes in the reaction without them, in which each proton is for this counted as H₃O⁺ less H₂O. There is none if a species has another form among the waters.", "free_energies": "All methods share the terms for nuclear motion: a rigid rotor with B3LYP-D4's unscaled harmonic vibrations, from differences of its forces, with Grimme's free-rotor entropy for modes under about 100 cm⁻¹. Small imaginary wavenumbers, which waters' nearly free turns often give, count as real. The terms include the spin's multiplicity and the symmetry number, which for a complex and its clusters is that of its donors on the nearest ideal polyhedron, halved if it's chiral and its ligand isn't. A linear complex has the whole molecule's, if that is larger. Other forms, conformers and orbital degeneracy aren't counted. Solutes are at 1 mol/L, and water is the pure liquid.", "energies": "Final energies are single points by PySCF, in the def2-TZVPD basis with density fitting, in SMD's continuum of water at 25 °C, with SMD18's radii for Br and I and at least 2 Å for each metal. Elements past Kr have def2's scalar-relativistic core potentials, and there is no other relativity, no spin–orbit coupling and no counterpoise correction. The second continuum is C-PCM, with 1.2 times the van der Waals radii (1.32 Å for H, and at least 2.4 Å for metals) and no surface tensions. The values in a vacuum are on the same structures. There most ions with two or more negative charges don't bind their last electrons, which only the basis holds in.", "water": "With outer waters, a water molecule's chemical potential is the step from (H₂O)₁₂ to (H₂O)₁₃, by the means of about 16 searches of each. Without them, it's that of one molecule in the continuum, at 55.34 mol/L.", "protons": "With outer waters, the proton's chemical potential is calculated, as the step from (H₂O)₁₂ to H⁺(H₂O)₁₂. Without them it isn't calculated: its hydration free energy is −1112.5 kJ/mol, which Tissandier and colleagues derived from measurements (as given by Kelly, Cramer and Truhlar, J. Phys. Chem. B 111, 408).", "properties": "Charges, spins and Wiberg's bond orders are of ωB97M-V's orbitals in SMD, in intrinsic atomic orbitals that are built on the free atoms' Hartree–Fock orbitals. The frontier levels are that calculation's too, where the lowest empty one is often a diffuse state, and the dipole is about the centre of mass.", "tests": "Of 464 species that were searched again with twice the starts, 13 came out over 14 kJ/mol lower with outer waters, which is 2.5 powers of ten in a constant, and 13 as much higher. The largest fall was 25 kJ/mol. Of 925 searches of outer waters on ions that had several, 1 ended over 25 kJ/mol above their middle one, or the lower of two. Such a stray is left out, but wouldn't be noticed in a complex with a ligand, which nearly always has only one. In 189 reactions with no outer waters, ωB97M-V/def2-QZVPPD was 2.9 kJ/mol from the main method on average (4.2% of their free energies' mean size). In 189 reactions with no outer waters, ωB97M-V by Psi4 was 0.9 kJ/mol from the main method on average (1.3% of their free energies' mean size).", "runs": "The runs below include those on rival forms, whose warnings needn't apply to the forms that are used."}, "results": [{"model": "with 12 outer waters", "equation": "[In(C₁₀H₁₂N₂O₈)(H₂O)₂]⁻ ⇌ [In(C₁₀H₁₂N₂O₈)(OH)]²⁻ + H₂O + H⁺", "known_error": "Against 183 pKa values of complexes and oxoacids that were measured, or follow from measured constants, ωB97M-V's values with 12 outer waters were 1.6 powers of ten off on average (26% of their mean size), with a mean error of −0.3. The other methods' average misses were: PBE0-D3(BJ) 2.2, r²SCAN-D4 2.6, CCSD(T) 2.1 (on 81). Between like-charged cases that differ only in the ion or the ligand, the 1548 changes were off by 55% of their measured mean size, and 90% of the 1221 of a power of ten or more had the right sign. Within one oxidation state, the 563 changes were off by 80% of their measured mean size, and 85% of the 362 of a power of ten or more had the right sign. The check of ωB97M-V, whose marks were 2 powers of ten, 50% and 85%, was missed. For the 29 with this case's charges, the mean error was +0.0, with a standard deviation of 1.6. For the 5 with this ion, the mean error was +0.8, with a standard deviation of 1.8. For the 13 with this ligand, the mean error was −0.3, with a standard deviation of 1.9.", "scatter": "Independent searches of one solute's outer waters scatter by about 6 kJ/mol, which here is a standard deviation of about 1.4 in the value.", "pKa": {"ωB97M-V": 7.0, "PBE0-D3(BJ)": 3.6, "r²SCAN-D4": 5.3}, "agreement": "The 3 methods agree in sign, and span 3.4, or 49% of ωB97M-V's value. They share the structures and the model of the water, whose errors aren't in that spread."}, {"model": "with no outer waters", "equation": "[In(C₁₀H₁₂N₂O₈)(H₂O)₂]⁻ ⇌ [In(C₁₀H₁₂N₂O₈)(OH)]²⁻ + H₂O + H⁺", "known_error": "Against 184 pKa values of complexes and oxoacids that were measured, or follow from measured constants, ωB97M-V's values with no outer waters were 3.7 powers of ten off on average (61% of their mean size), with a mean error of −1.6. The other methods' average misses were: PBE0-D3(BJ) 3.7, r²SCAN-D4 3.6, LC-ωPBE-D3(BJ) 3.8, CCSD(T) 4.3 (on 98). Between like-charged cases that differ only in the ion or the ligand, the 1583 changes were off by 91% of their measured mean size, and 87% of the 1256 of a power of ten or more had the right sign. Within one oxidation state, the 564 changes were off by 118% of their measured mean size, and 85% of the 363 of a power of ten or more had the right sign. The check of ωB97M-V, whose marks were 2 powers of ten, 50% and 85%, was missed. For the 29 with this case's charges, the mean error was +2.8, with a standard deviation of 2.9. For the 5 with this ion, the mean error was −3.0, with a standard deviation of 2.6. For the 13 with this ligand, the mean error was +0.3, with a standard deviation of 4.3.", "pKa": {"ωB97M-V": 6.4, "PBE0-D3(BJ)": 7.8, "r²SCAN-D4": 7.6, "LC-ωPBE-D3(BJ)": 7.9}, "agreement": "The 4 methods agree in sign, and span 1.5, or 23% of ωB97M-V's value. They share the structures and the model of the water, whose errors aren't in that spread.", "in_another_continuum": {"ωB97M-V in C-PCM": 8.5}}], "free_energy's_parts_kJ_per_mol": {"ωB97M-V energy in a vacuum": 1727.7, "ωB97M-V SMD solvation": -502.5, "the protons' cited hydration": -1112.5, "B3LYP-D4 nuclear motion, with spin and symmetry": -76.4, "total with no outer waters": 36.3, "ωB97M-V change to the model with outer waters": 3.6, "total with 12 outer waters": 39.9}, "species": [{"species": "[In(C₁₀H₁₂N₂O₈)(H₂O)₂]⁻", "spin": "singlet", "coordination_number": 8, "shape": "dodecahedral", "bonds_to_the_centre": [{"donor": "carboxyl O of C₁₀H₁₂N₂O₈", "B3LYP-D4_lengths_Å": [2.213, 2.215, 2.232, 2.232], "ωB97M-V_bond_orders": [0.35, 0.35, 0.33, 0.32]}, {"donor": "amine N of C₁₀H₁₂N₂O₈", "B3LYP-D4_lengths_Å": [2.459, 2.46], "ωB97M-V_bond_orders": [0.22, 0.22]}, {"donor": "H₂O", "B3LYP-D4_lengths_Å": [2.451, 2.457], "ωB97M-V_bond_orders": [0.19, 0.19]}], "ωB97M-V_charges_e": {"In": 1.41, "C₁₀H₁₂N₂O₈": -2.63, "H₂O, on average": 0.11}, "most_positive_proton": {"on": "O", "ωB97M-V_charge_e": 0.42, "B3LYP-D4_bond_length_Å": 0.971}, "ωB97M-V_levels_eV": {"highest filled": -9.474, "lowest empty": 0.5}, "ωB97M-V_dipole_D": 6.09, "ωB97M-V_SMD_solvation_energy_kJ_per_mol": -334.7, "B3LYP-D4_zero_point_energy_kJ_per_mol": 752.8, "symmetry_number": 1.0, "searched": {"relaxations by the learned potential": 1188, "constitutions ranked by DFT": 57, "forms that DFT began to relax": 12}, "other_forms": [{"form": "[In(C₁₀H₁₂N₂O₈)(H₂O)]⁻", "spin": "singlet", "shape": "pentagonal bipyramidal", "donors": {"carboxyl O of C₁₀H₁₂N₂O₈": 4, "amine N of C₁₀H₁₂N₂O₈": 2, "H₂O": 1}, "free_energy_above_it_with_no_outer_waters_kJ_per_mol": {"ωB97M-V": -16.2, "PBE0-D3(BJ)": -24.2, "r²SCAN-D4": -15.7, "LC-ωPBE-D3(BJ)": -25.2}}, {"form": "[In(C₁₀H₁₂N₂O₈)]⁻", "spin": "singlet", "shape": "octahedral", "donors": {"carboxyl O of C₁₀H₁₂N₂O₈": 4, "amine N of C₁₀H₁₂N₂O₈": 2}, "free_energy_above_it_with_no_outer_waters_kJ_per_mol": {"ωB97M-V": -1.3, "PBE0-D3(BJ)": -16.3, "r²SCAN-D4": 0.2, "LC-ωPBE-D3(BJ)": -18.8}}], "B3LYP-D4_harmonic_wavenumbers_cm⁻¹": "41 49 56 68 75 83 101 106 121 126 129 135 146 154 156 165 176 183 190 191 210 238 239 248 255 297 303 363 372 379 387 432 456 458 460 477 494 499 515 530 553 565 594 604 632 671 725 732 742 745 852 878 934 937 941 944 977 989 992 997 1016 1037 1082 1136 1140 1141 1198 1237 1268 1282 1283 1313 1330 1336 1345 1352 1354 1385 1396 1399 1404 1404 1413 1434 1436 1445 1448 1469 1476 1580 1581 1626 1630 1632 1640 3038 3046 3052 3053 3056 3057 3112 3112 3118 3120 3122 3134 3740 3742 3818 3819", "B3LYP-D4_atoms_Å": "In 0.000 0.000 0.000; O -0.727 -1.920 0.876; C -0.784 -2.089 2.143; O -1.187 -3.132 2.686; C -0.391 -0.913 3.039; N 0.488 0.086 2.408; C 0.134 1.448 2.823; C -1.096 1.978 2.084; O -1.383 1.443 0.954; O -1.737 2.915 2.588; C 1.919 -0.221 2.610; C 2.390 -1.365 1.722; N 2.197 -1.070 0.287; C 3.190 -0.109 -0.222; C 2.776 1.361 -0.132; O 1.527 1.627 -0.067; O 3.668 2.226 -0.178; C 2.146 -2.279 -0.542; C 1.353 -2.064 -1.833; O 0.495 -1.111 -1.849; O 1.548 -2.834 -2.788; H -1.342 -0.434 3.318; H 0.058 -1.304 3.966; H -0.037 1.519 3.909; H 0.962 2.127 2.572; H 2.498 0.688 2.403; H 2.109 -0.491 3.662; H 3.455 -1.559 1.934; H 1.843 -2.286 1.961; H 4.161 -0.239 0.282; H 3.357 -0.294 -1.294; H 1.626 -3.073 0.012; H 3.152 -2.652 -0.793; O -2.194 -0.535 -0.954; O -0.559 1.559 -1.815; H -2.099 -0.745 -1.897; H -2.395 -1.386 -0.530; H 0.151 2.217 -1.731; H -1.370 2.042 -1.588", "forms_compared_with_outer_waters": {"about": "Each is from its own search, and as DFT left it. Their free energies are by ωB97M-V and the learned potential's vibrations, and are unsure by about 10 kJ/mol. ", "forms": [{"form": "[In(C₁₀H₁₂N₂O₈)(H₂O)₂]⁻", "spin": "singlet", "shape": "square antiprismatic", "donors": {"carboxyl O of C₁₀H₁₂N₂O₈": 4, "amine N of C₁₀H₁₂N₂O₈": 2, "H₂O": 2}, "free_energy_kJ_per_mol": 0}, {"form": "[In(C₁₀H₁₂N₂O₈)(H₂O)]⁻", "spin": "singlet", "shape": "pentagonal bipyramidal", "donors": {"carboxyl O of C₁₀H₁₂N₂O₈": 4, "amine N of C₁₀H₁₂N₂O₈": 2, "H₂O": 1}, "free_energy_kJ_per_mol": 1}]}, "its_clusters_with_outer_waters": [{"hydrogen_bonds_given_to_the_outer_waters": 4, "hydrogen_bonds_taken_from_them": 9, "ωB97M-V_charge_on_them_e": -0.28, "B3LYP-D4_bonds_to_the_centre_Å": {"carboxyl O of C₁₀H₁₂N₂O₈": [2.234, 2.238, 2.259, 2.272], "amine N of C₁₀H₁₂N₂O₈": [2.476, 2.478], "H₂O": [2.351, 2.355]}, "ωB97M-V_chemical_potential_less_that_with_no_outer_waters_kJ_per_mol": -33.9}], "the_first_cluster's_B3LYP-D4_atoms_Å": "In 0.000 0.000 0.000; O -0.768 -1.908 0.966; C -1.030 -1.947 2.214; O -1.543 -2.923 2.797; C -0.739 -0.695 3.033; N 0.293 0.177 2.452; C 0.055 1.584 2.795; C -0.951 2.256 1.869; O -1.258 1.678 0.782; O -1.397 3.379 2.206; C 1.662 -0.262 2.802; C 2.142 -1.448 1.975; N 2.117 -1.177 0.522; C 3.211 -0.285 0.105; C 2.869 1.197 0.169; O 1.650 1.534 0.176; O 3.817 2.021 0.158; C 2.110 -2.407 -0.277; C 1.468 -2.190 -1.643; O 0.560 -1.294 -1.732; O 1.829 -2.899 -2.602; H -1.693 -0.146 3.076; H -0.482 -0.987 4.064; H -0.282 1.705 3.838; H 0.991 2.150 2.689; H 2.338 0.591 2.667; H 1.711 -0.542 3.868; H 3.168 -1.697 2.298; H 1.525 -2.333 2.169; H 4.126 -0.474 0.690; H 3.459 -0.477 -0.951; H 1.503 -3.167 0.234; H 3.122 -2.820 -0.410; O -2.168 -0.397 -0.830; O -0.085 1.426 -1.867; H -2.342 -1.296 -1.204; H -2.420 0.210 -1.551; H 0.050 2.386 -1.672; H -0.882 1.359 -2.448; O -2.246 -5.315 1.696; H -3.214 -5.338 1.642; H -2.031 -4.434 2.097; O 3.136 3.475 -2.182; H 2.963 2.678 -2.727; H 3.460 3.106 -1.332; O 1.919 -1.283 -4.852; H 1.851 -1.921 -4.102; H 1.009 -1.218 -5.181; O -1.142 -1.463 -3.929; H -1.794 -2.030 -3.462; H -0.439 -1.358 -3.246; O -0.994 -4.208 -0.530; H -0.820 -3.390 -0.007; H -1.467 -4.773 0.120; O 0.565 4.057 -1.493; H 0.179 4.652 -2.153; H 1.512 3.928 -1.771; O 2.226 1.113 -3.401; H 2.174 0.294 -3.942; H 1.396 1.126 -2.876; O 0.618 5.128 1.062; H -0.071 4.637 1.549; H 0.562 4.775 0.144; O 3.174 4.247 1.788; H 3.367 3.502 1.180; H 2.264 4.538 1.549; O -2.283 0.911 -3.345; H -1.923 0.071 -3.739; H -2.582 1.468 -4.077; O -2.896 4.528 0.178; H -2.986 3.837 -0.495; H -2.374 4.097 0.897; O -2.693 -2.805 -2.049; H -3.600 -3.141 -2.002; H -2.129 -3.444 -1.531"}, {"species": "[In(C₁₀H₁₂N₂O₈)(OH)]²⁻", "spin": "singlet", "coordination_number": 7, "shape": "distorted capped trigonal prismatic", "opposite_each_other": ["carboxyl O of C₁₀H₁₂N₂O₈ and carboxyl O of C₁₀H₁₂N₂O₈", "carboxyl O of C₁₀H₁₂N₂O₈ and carboxyl O of C₁₀H₁₂N₂O₈"], "bonds_to_the_centre": [{"donor": "carboxyl O of C₁₀H₁₂N₂O₈", "B3LYP-D4_lengths_Å": [2.244, 2.246, 2.313, 2.333], "ωB97M-V_bond_orders": [0.32, 0.32, 0.28, 0.27]}, {"donor": "amine N of C₁₀H₁₂N₂O₈", "B3LYP-D4_lengths_Å": [2.425, 2.426], "ωB97M-V_bond_orders": [0.25, 0.24]}, {"donor": "OH", "B3LYP-D4_lengths_Å": [2.102], "ωB97M-V_bond_orders": [0.53]}], "ωB97M-V_charges_e": {"In": 1.39, "C₁₀H₁₂N₂O₈": -2.73, "OH": -0.66}, "most_positive_proton": {"on": "O", "ωB97M-V_charge_e": 0.364, "B3LYP-D4_bond_length_Å": 0.968}, "ωB97M-V_levels_eV": {"highest filled": -9.52, "lowest empty": 0.648}, "ωB97M-V_dipole_D": 20.2, "ωB97M-V_SMD_solvation_energy_kJ_per_mol": -806.4, "B3LYP-D4_zero_point_energy_kJ_per_mol": 657.4, "symmetry_number": 2, "searched": {"relaxations by the learned potential": 396, "constitutions ranked by DFT": 32, "forms that DFT began to relax": 9}, "B3LYP-D4_harmonic_wavenumbers_cm⁻¹": "41 45 52 71 74 93 120 125 140 144 153 162 166 171 190 205 222 235 258 262 287 298 327 356 377 378 448 448 458 462 506 535 544 582 592 595 632 662 721 725 744 745 750 844 877 934 939 940 940 977 981 995 1011 1020 1051 1072 1124 1131 1143 1202 1273 1274 1277 1279 1304 1306 1351 1354 1356 1362 1386 1404 1407 1413 1414 1428 1443 1447 1452 1453 1459 1470 1616 1618 1626 1631 3043 3049 3052 3052 3057 3058 3108 3113 3115 3118 3119 3124 3816", "B3LYP-D4_atoms_Å": "In 0.000 0.000 0.000; O 1.271 0.517 -1.863; C 2.402 -0.050 -2.009; O 3.279 0.311 -2.818; C 2.707 -1.239 -1.093; N 1.479 -1.839 -0.556; C 0.781 -2.631 -1.581; C -0.735 -2.672 -1.379; O -1.269 -1.692 -0.755; O -1.372 -3.621 -1.869; C 1.713 -2.646 0.661; C 1.902 -1.777 1.893; N 0.745 -0.889 2.131; C 1.139 0.273 2.942; C 1.774 1.394 2.117; O 1.448 1.470 0.883; O 2.531 2.197 2.691; C -0.402 -1.587 2.726; C -1.710 -0.819 2.513; O -1.735 0.026 1.561; O -2.674 -1.081 3.260; H 3.313 -1.982 -1.638; H 3.320 -0.854 -0.266; H 0.941 -2.173 -2.569; H 1.178 -3.657 -1.628; H 2.597 -3.292 0.529; H 0.848 -3.310 0.795; H 2.793 -1.144 1.775; H 2.079 -2.421 2.771; H 1.820 -0.022 3.755; H 0.245 0.714 3.409; H -0.527 -2.567 2.243; H -0.248 -1.767 3.803; O -1.199 1.491 -0.870; H -2.003 1.560 -0.336", "its_clusters_with_outer_waters": [{"hydrogen_bonds_given_to_the_outer_waters": 0, "hydrogen_bonds_taken_from_them": 10, "ωB97M-V_charge_on_them_e": -0.67, "B3LYP-D4_bonds_to_the_centre_Å": {"carboxyl O of C₁₀H₁₂N₂O₈": [2.239, 2.242, 2.286, 2.286], "amine N of C₁₀H₁₂N₂O₈": [2.418, 2.426], "OH": [2.118]}, "ωB97M-V_chemical_potential_less_that_with_no_outer_waters_kJ_per_mol": -46.4}], "the_first_cluster's_B3LYP-D4_atoms_Å": "In 0.000 0.000 0.000; O 1.467 0.574 -1.656; C 2.620 0.064 -1.653; O 3.594 0.543 -2.295; C 2.846 -1.178 -0.799; N 1.571 -1.801 -0.418; C 1.007 -2.580 -1.532; C -0.516 -2.653 -1.501; O -1.135 -1.722 -0.881; O -1.090 -3.573 -2.112; C 1.671 -2.624 0.806; C 1.724 -1.772 2.063; N 0.548 -0.881 2.185; C 0.860 0.277 3.039; C 1.555 1.401 2.277; O 1.261 1.531 1.038; O 2.332 2.158 2.887; C -0.658 -1.575 2.654; C -1.931 -0.811 2.286; O -1.856 0.031 1.335; O -2.978 -1.078 2.913; H 3.501 -1.886 -1.333; H 3.387 -0.850 0.099; H 1.263 -2.095 -2.487; H 1.428 -3.597 -1.560; H 2.565 -3.268 0.764; H 0.797 -3.289 0.834; H 2.623 -1.141 2.054; H 1.799 -2.428 2.946; H 1.470 -0.020 3.905; H -0.075 0.711 3.426; H -0.730 -2.558 2.166; H -0.628 -1.746 3.742; O -1.118 1.391 -1.140; H -1.948 1.610 -0.692; O 5.630 -0.201 1.333; H 5.326 0.738 1.453; H 6.420 -0.281 1.886; O 4.242 3.077 -1.080; H 4.074 2.235 -1.548; H 3.337 3.429 -0.882; O 4.787 2.372 1.534; H 4.609 2.630 0.595; H 3.910 2.389 1.976; O 0.248 -5.562 -3.463; H -0.202 -4.848 -2.949; H 0.328 -6.299 -2.839; O 0.123 3.382 -2.501; H 0.806 2.958 -3.061; H -0.345 2.639 -2.032; O -1.670 0.291 -3.507; H -1.494 0.704 -2.612; H -2.273 0.904 -3.952; O 2.240 2.231 -4.062; H 2.827 1.722 -3.455; H 2.828 2.752 -4.629; O -3.841 -1.422 -1.232; H -4.142 -2.211 -1.706; H -2.871 -1.561 -1.105; O 1.744 3.896 -0.320; H 1.571 3.086 0.213; H 1.152 3.795 -1.105; O -5.173 -0.929 1.181; H -4.439 -0.924 1.835; H -4.722 -1.114 0.327; O 0.658 0.074 -5.003; H 1.215 0.835 -4.736; H -0.158 0.163 -4.456; O 6.149 -0.239 -1.435; H 5.268 0.005 -1.794; H 6.011 -0.250 -0.462"}], "run_times": ["a search by a learned potential (OrbMol-v2, with a cheap continuum), with single points by B3LYP-D4 in C-PCM water in PySCF (45 atoms): 1,308 s on 16 vCPUs (AMD EPYC).", "relaxation of the likeliest forms by B3LYP-D4 in C-PCM water, in PySCF, 3 runs (38 to 39 atoms): 626 to 2,064 s each on 16 vCPUs (AMD EPYC, Intel Xeon).", "a search by a learned potential (OrbMol-v2, with a cheap continuum), with single points and forces by B3LYP-D4 in C-PCM water in PySCF, 3 runs (45 to 50 atoms): 2,201 to 2,365 s each on 16 vCPUs (AMD EPYC, Intel Xeon).", "a search by a learned potential (OrbMol-v2, with a cheap continuum), with single points by B3LYP-D4 in C-PCM water in PySCF (3 atoms): 18 s on 8 vCPUs (AMD EPYC).", "relaxation of the likeliest forms by B3LYP-D4 in C-PCM water, in PySCF (3 atoms): 17 s on 4 vCPUs (AMD EPYC).", "vibrations by B3LYP-D4 in C-PCM water, in PySCF (3 atoms): 5 s on 4 vCPUs (AMD EPYC).", "def2-TZVPD single points in PySCF, in four functionals in SMD water, and in ωB97M-V also in C-PCM and a vacuum (3 atoms): 11 s on 4 vCPUs (AMD EPYC).", "def2-TZVPD single points in PySCF, in four functionals in SMD water, and in ωB97M-V also in C-PCM and a vacuum, 8 runs (33 to 39 atoms): 934 to 1,570 s each on 16 vCPUs (AMD EPYC, Intel Xeon).", "vibrations by B3LYP-D4 in C-PCM water, in PySCF, 5 runs (33 to 39 atoms): 1,560 to 2,956 s each on 32 vCPUs (AMD EPYC).", "a search of outer waters by a learned potential (OrbMol-v2, with a cheap continuum), 3 runs (71 to 75 atoms): 2,008 to 2,399 s each on 32 vCPUs (AMD EPYC).", "relaxation with outer waters by B3LYP-D4 in C-PCM water, in PySCF, 3 runs (71 to 75 atoms): 1,343 to 1,646 s each on 32 vCPUs (AMD EPYC).", "def2-TZVPD single points in PySCF, in three functionals in SMD water, 3 runs (71 to 75 atoms): 1,426 to 1,766 s each on 60 vCPUs (AMD EPYC, Intel Xeon).", "vibrations with outer waters by B3LYP-D4 in C-PCM water, in PySCF, 13 runs (71 to 75 atoms): 2,980 to 4,991 s each on 32 vCPUs (AMD EPYC, Intel Xeon)."]}